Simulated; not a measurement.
{"formula": "Zr4SnSiC2", "space_group": "P-6m2", "property": "plasma frequency and Fermi velocity", "method": {"name": "r²SCAN", "program": "The DFT code and BoltzTraP2 26.3.1", "known_error": "In our tests on 28 metals, its plasma frequencies missed the measured ones by 13% in the median and were mostly too high, most of all in the magnets Fe and FeSn, at 1.7 and 2.6 times the measured."}, "notes": ["BoltzTraP2 interpolated the bands from 1897 irreducible k-points. The sums over the Fermi surface are at 300 K, without spin–orbit coupling. The plasma frequency is Drude's, unscreened. All electrons are taken to have one mean free path λ, which isn't calculated. Correlations that make electrons heavier are left out."], "structure": {"cell": {"a": 3.352, "c": 14.093}, "sites": [["Zr", "2g", 0, 0, 0.3524], ["Zr", "2h", "1/3", "2/3", 0.1723], ["Sn", "1a", 0, 0, 0], ["Si", "1d", "1/3", "2/3", 0.5], ["C", "2i", "2/3", "1/3", 0.2611]], "relaxed_in": "r²SCAN", "starting_structure": "a calculated one from the Open Quantum Materials Database"}, "values": {"plasma_frequency_eV": 3.95, "rms_fermi_velocity_1e5_m_per_s": 5.61, "resistivity_times_mean_free_path_1e-16_ohm_m2": 19.1, "lowest_plasma_frequency_eV": 2.16, "highest_plasma_frequency_eV": 4.59, "resistivity_times_mean_free_path_along_best_axis_1e-16_ohm_m2": 14.7, "resistivity_times_mean_free_path_along_worst_axis_1e-16_ohm_m2": 47.6}, "ground_state": {"method": "r²SCAN", "program": "dft", "energy_above_hull_meV_per_atom": 101, "magnetic_order": "none"}, "notes_on_the_results": {"notes": ["The plasma frequency is 4.59 eV in the ab plane and 2.16 along c, with a root mean square of 3.95. On their own k-mesh, these sums have 0.33 states per eV and atom at the Fermi level.", "The resistivity times λ is 14.7 × 10⁻¹⁶ Ω m² in the ab plane and 47.6 along c, with a harmonic mean of 19.1."]}, "run_times": {"this_property": ["r²SCAN single point with band energies, 2 runs (8 atoms, 432 k-points): 23 s (bands at 72 k-points) and 24 s (bands at 132 k-points) on 4 vCPUs (Intel Xeon).", "r²SCAN single point with band energies, 7 runs (8 atoms, 432 k-points): from 12 s (bands at 300 k-points) to 53 s (bands at 1,897 k-points) on 16 vCPUs (Intel Xeon), summing to 2.8 min.", "BoltzTraP2, band interpolation and Boltzmann transport, 5 runs (8 atoms, 7 bands): from 5 s (72 irreducible k-points) to 32 s (1,897 irreducible k-points) on 4 vCPUs (AMD EPYC), summing to 58 s.", "Together these used 52 vCPU-minutes."]}}